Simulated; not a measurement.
{"formula": "CaMgSiO4", "space_group": "Pnma", "property": "relaxed structure and ground state", "method": {"name": "optB86b-vdW", "program": "VASP 6.6.1", "in_general": "The crystal is relaxed with density functional theory in VASP, a plane-wave PAW code, using optB86b-vdW, a nonlocal van der Waals functional, with spin. DFT starts from a learned potential's guess (PET-MAD or PET-OMat) where that lies near the starting structure, and from the starting structure too where the guess goes far. A few collinear magnetic orders are tried wherever a moment survives, and the relaxation keeps the starting symmetry unless such an order lowers it. All this is at 0 K, for perfectly ordered crystals, without zero-point energy, spin–orbit coupling or a Hubbard U. VASP gives the energies, forces and stresses, and our own optimiser moves the atoms and the cell, with the stress corrected for the finite cutoff."}, "values": {"volume_Å3_per_atom": 12.22, "density_g_per_cm3": 3.04, "formation_energy_eV_per_atom": -3.134, "band_gap_eV": 4.76, "least_direct_gap_eV": 4.76, "magnetic_order": "none"}, "structure": {"cell": {"a": 11.086, "b": 6.379, "c": 4.84}, "sites": [["Ca", "4c", 0.2236, 0.25, 0.4781], ["Mg", "4a", 0, 0, 0], ["Si", "4c", 0.4188, 0.25, 0.9119], ["O", "4c", 0.0525, 0.25, 0.7476], ["O", "4c", 0.4225, 0.25, 0.2488], ["O", "8d", 0.1479, 0.5437, 0.2718]], "relaxed_in": "optB86b-vdW", "starting_structure": "a measured one from the Crystallography Open Database", "before_relaxation": {"space_group": "Pnma", "cell": {"a": 11.11, "b": 6.389, "c": 4.828}, "sites": [["Ca", "4c", 0.2232, 0.25, 0.4775], ["Mg", "4a", 0, 0, 0], ["Si", "4c", 0.4184, 0.25, 0.911], ["O", "4c", 0.051, 0.25, 0.746], ["O", "4c", 0.4223, 0.25, 0.2457], ["O", "8d", 0.1475, 0.5457, 0.2733]]}}, "measured": ["Measured at an unlisted temperature: a = 11.110 Å, b = 6.389 Å and c = 4.828 Å (Pilati et al., Acta Crystallographica B, 1995; COD 2101344). The relaxed volume is 0.1% smaller. In the measured cell, the relaxed fractional coordinates put every atom within 0.02 Å of its measured place."], "notes_on_the_results": {"notes": ["Relaxed CaMgSiO₄: space group Pnma, 28 atoms in the primitive cell, 12.22 Å³ per atom, 3.04 g/cm³", "Neighbours: Ca has 6 O at 2.28 to 2.47 Å [CaO₆ octahedron, angles 66 to 110°]. Mg has 6 O (2 at 2.09, 2 at 2.12 and 2 at 2.18 Å) [MgO₆ octahedron, angles 76 to 104°]. Si has 4 O (1 at 1.63, 2 at 1.65 and 1 at 1.67 Å) [SiO₄ tetrahedron, angles 102 to 116°]. O1 has 1 Si at 1.67 Å, 2 Mg at 2.09 Å and 1 Ca at 2.30 Å. O2 has 1 Si at 1.63 Å, 2 Mg at 2.18 Å and 1 Ca at 2.47 Å. O3 has 1 Si at 1.65 Å, 1 Mg at 2.12 Å and 2 Ca at 2.28 and 2.40 Å. The shortest Mg–Si distance is 2.71 Å, Ca–Si 3.01 Å, Mg–Mg 3.19 Å, Ca–Mg 3.46 Å and Si–Si 3.76 Å.", "Formation energy: −3.134 eV per atom, from fcc Ca (space group Fm-3m), hcp Mg (space group P6_3/mmc), Si (space group Fd-3m) and O₂ molecules.", "Magnetism: no moments survive from a start with parallel spins.", "Band gap (optB86b-vdW): 4.76 eV, direct, at Γ."]}, "run_times": {"this_calculation": ["VASP, optB86b-vdW single point, 2 runs (28 atoms): 1.8 min (60 k-points) and 3.6 min (18 k-points, spin-polarised, light settings) on 32 vCPUs.", "The learned potential PET-OMat, finite-difference Hessian to precondition DFT's relaxation (28 atoms): 13 s on 4 vCPUs (AMD EPYC).", "VASP, optB86b-vdW relaxation (28 atoms, 18 k-points, 3 steps): 5.7 min on 32 vCPUs (AMD EPYC).", "VASP, optB86b-vdW single point with band energies (28 atoms, 24 k-points, bands at 70 k-points): 3.6 min on 32 vCPUs (Intel Xeon).", "Together these used 7.9 vCPU-hours."]}}